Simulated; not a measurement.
{"formula": "Sr2CuAgP2", "space_group": "P-6m2", "property": "electric field gradients and quadrupole couplings", "method": {"name": "r²SCAN", "program": "dft", "known_error": "In our tests on 74 crystals, 83 quadrupole couplings of various elements lay typically 10% from the measured ones, and within 25% four times in five, though small ones can be far off."}, "notes": ["The gradients are for atoms at rest. Vzz is the tensor's principal value of largest size. A coupling is the size of eQVzz/h, for the isotope's tabulated quadrupole moment Q (Stone, IAEA, INDC(NDS)-0833, 2021). A site's number counts its element's sites in the structure's order."], "caution": "The crystal's structure or ground state is in some doubt; see the notes after the results.", "values": {"sites": {"Sr": {"Vzz_1e21_V_per_m2": -1.51, "asymmetry": 0.0, "isotope": "87Sr", "quadrupole_coupling_size_MHz": 11.1, "highest_NQR_line_MHz": 1.85}, "Cu": {"Vzz_1e21_V_per_m2": 9.95, "asymmetry": 0.0, "Vzz_axis": "along c", "isotope": "63Cu", "quadrupole_coupling_size_MHz": 53.0, "highest_NQR_line_MHz": 26.5}, "Ag": {"Vzz_1e21_V_per_m2": 26.8, "asymmetry": 0.0}, "P1": {"Vzz_1e21_V_per_m2": -2.09, "asymmetry": 0.0}, "P2": {"Vzz_1e21_V_per_m2": -3.42, "asymmetry": 0.0}}}, "structure": {"cell": {"a": 4.272, "c": 8.394}, "sites": [["Sr", "2g", 0, 0, 0.247], ["Cu", "1c", "1/3", "2/3", 0], ["Ag", "1f", "2/3", "1/3", 0.5], ["P", "1d", "1/3", "2/3", 0.5], ["P", "1e", "2/3", "1/3", 0]], "relaxed_in": "r²SCAN", "starting_structure": "a calculated one from the Open Quantum Materials Database"}, "ground_state": {"method": "r²SCAN", "program": "dft", "energy_above_hull_meV_per_atom": 30, "magnetic_order": "none"}, "notes_on_the_results": {"notes": ["By Löwdin's projections, Cu's d orbitals hold 9.77 electrons, and dxy + dx²−y² − (dxz + dyz)/2 − dz² is −0.02, with z along the axis of Vzz. These counts move charge from anions to cations, so they compare only between sites with like neighbours, and to about 0.03 electron. A positive imbalance makes Vzz more positive, but uneven p orbitals, which aren't counted, often outweigh it.", "The remaining notes are on the crystal's structure and ground state.", "In r²SCAN, a gap as narrow as this crystal's is often half the real one, or less."]}, "run_times": {"this_property": ["r²SCAN single point with electric field gradients (6 atoms, 405 k-points): 9 s on 4 vCPUs (AMD EPYC).", "r²SCAN single point (6 atoms, 405 k-points): 12 s on 4 vCPUs (AMD EPYC).", "Together these used 84 vCPU-seconds."]}}